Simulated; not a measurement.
{"formula": "MnN2F4", "space_group": "C2/m", "property": "dielectric response", "method": {"name": "r²SCAN+U+rVV10 (U = 1.7 eV on Mn) finite displacements for the vibrations and the Born charges, by forces and Berry phases, and HSE06 perturbation theory for the electronic permittivity, at 0 K, in its magnetic order and averaged over that order's domains", "program": "dft", "known_error": "In our tests of this method on magnetic insulators in which HSE06 gave a value, most of them with a U, the electronic permittivity was typically 5% from the measured one (12 crystals, whose mean errors reached 10%), and the static one typically 7% (15, many measured at room temperature, whose mean errors reached 21%), but no tested crystal was made of layers or chains."}, "notes": ["Perturbation theory here doesn't take r²SCAN with spin, so the electronic permittivity is HSE06's, on the same structure.", "The indices and the reflectance, at normal incidence, hold well below the gap and above the vibrations, and the polarisability is by Clausius and Mossotti's relation. A single permittivity is a mean over directions, and the single index and the reflectance follow from the mean electronic permittivity. The principal indices are listed lowest first, and the birefringence is their spread.", "Tensors have x along a and y in the plane of a and b, and a Born tensor is that of the atom at its site's listed position, with a row for each direction of the field. An element's sites are numbered in the structure's order.", "The listed frequencies are harmonic, at Γ and transverse, with each degenerate set given once. Stability away from Γ wasn't calculated.", "The remaining notes are on the crystal's structure and ground state.", "In our tests on five chlorides and bromides, the gap in r²SCAN with a U was up to 1.5 eV too narrow. We have tested no fluoride, whose gap may be several eV too narrow.", "r²SCAN+U+rVV10 can choose the wrong magnetic order, or give one to a crystal that really has none."], "caution": "The crystal's structure or ground state is in some doubt; see the notes after the results.", "values": {"static_permittivity": 4.23, "electronic_permittivity": 2.3, "ionic_permittivity": 1.93, "refractive_index": 1.52, "principal_refractive_indices": [1.389, 1.53, 1.625], "birefringence": 0.236, "reflectance_below_the_gap": 0.042, "electronic_polarisability_Å3_per_formula_unit": 7.09, "static_permittivity_tensor": [[2.73, 0, -0.13], [0, 7.73, 0], [-0.13, 0, 2.23]], "electronic_permittivity_tensor": [[2.29, 0, -0.13], [0, 2.64, 0], [-0.13, 0, 1.97]], "born_charges_e": [{"site": "Mn", "mean": 3.56, "tensor": [[3.12, 0, -0.49], [0, 5.52, 0], [-0.6, 0, 2.05]]}, {"site": "N", "mean": -0.01, "tensor": [[-0.01, 0, -0.03], [0, 0, 0], [-0.03, 0, 0]]}, {"site": "F1", "mean": -0.78, "tensor": [[-1.2, 0, 0.48], [0, -0.54, 0], [0.46, 0, -0.6]]}, {"site": "F2", "mean": -0.99, "tensor": [[-0.34, 0, -0.21], [0, -2.22, 0], [-0.13, 0, -0.42]]}], "infrared_active_frequencies_cm-1": [52, 71, 108, 233, 242, 352, 370, 580, 777], "permittivity_that_each_adds": [0.01, 0.03, 0.01, 0.05, 0.57, 0.0, 1.1, 0.05, 0.12], "other_optical_frequencies_cm-1": [74, 93, 139, 202, 306, 422, 524, 654, 2420], "highest_polar_longitudinal_frequency_cm-1": 834}, "structure": {"cell": {"a": 9.751, "b": 2.924, "c": 8.323, "beta": 124.22}, "sites": [["Mn", "2a", 0, 0, 0], ["N", "4i", 0.4348, 0, 0.4749], ["F", "4i", 0.0894, 0, 0.8691], ["F", "4i", 0.3666, 0, 0.8513]], "relaxed_in": "r²SCAN+U+rVV10 (U = 1.7 eV on Mn)", "starting_structure": "a calculated one from the Alexandria database"}, "ground_state": {"method": "r²SCAN+U+rVV10", "program": "dft", "energy_above_hull_meV_per_atom": 75, "magnetic_order": "ferromagnetic", "kind_of_order_is_decided_in_this_method": false}, "notes_on_the_results": {"notes": ["Of the 1.93 that the ions add to the mean permittivity, 1.10 comes from the vibration at 370 cm⁻¹ (kinetic energy 73% F and 27% Mn) and 0.57 from that at 242 cm⁻¹ (70% F and 30% Mn). The polar vibrations' mean frequency, weighted by what each adds and taken over inverse squares, is 319 cm⁻¹. That leaves out those under 242 cm⁻¹, which together add only 0.09.", "The lowest optical vibration's kinetic energy is 82% N and 11% F, and the highest one's 100% N.", "The structure's symmetry forbids piezoelectricity.", "For comparison, the crystal was relaxed again and calculated wholly in PBEsol, with a U of 3.9 eV on Mn, without dispersion forces. Its volume there is 24.2% larger. Its gap on the k-mesh is then 0.96 eV. That gives a mean electronic permittivity of 2.15 and a static one of 3.69, with the lowest vibration at 27 cm⁻¹. That relaxation, and any run in PBEsol with phonons or Berry phases, count in this record's times, but not in its values.", "The remaining notes are on the crystal's structure and ground state.", "The crystal's relaxation began in space group P-1 with 7 atoms in the primitive cell, and ended within 0.03 Å of the higher symmetry of space group C2/m.", "The magnetic order is undecided, since the lowest states are too close to rank with confidence."]}, "run_times": {"this_property": ["r²SCAN+U+rVV10 finite-difference Γ-point phonons with their ground state (7 atoms, 162 k-points, spin-polarised): 78 s on 16 vCPUs (AMD EPYC).", "r²SCAN+U+rVV10 single point with Berry-phase polarisation, 22 runs (7 atoms, 240 k-points, spin-polarised): 5 to 15 s each on 16 vCPUs (AMD EPYC), summing to 3.7 min.", "HSE06 single point (7 atoms, 48 k-points, spin-polarised): 14 s on 16 vCPUs (AMD EPYC).", "HSE06 DFPT permittivity and Born charges with their ground state (7 atoms, 48 k-points, further k-points of its own for the field's response, spin-polarised): 2.3 min on 16 vCPUs (AMD EPYC).", "PBEsol+U single point (7 atoms, 112 k-points, spin-polarised): 9 s on 4 vCPUs (AMD EPYC).", "PBEsol+U single point (7 atoms, 384 k-points, spin-polarised): 9 s on 16 vCPUs (AMD EPYC).", "PBEsol+U relaxation, 3 runs (7 atoms, spin-polarised): from 8 s (308 k-points, 2 steps) to 11 s (112 k-points, 14 steps) on 16 vCPUs (AMD EPYC), summing to 28 s.", "PBEsol+U single point with band energies, 2 runs (7 atoms, 308 k-points, spin-polarised): 12 s (bands at 106 k-points) and 15 s (bands at 486 k-points) on 16 vCPUs (AMD EPYC).", "PBEsol+U DFPT Γ-point phonons, permittivity and Born charges with their ground state (7 atoms, 198 k-points, further k-points of its own for the field's response, spin-polarised): 64 s on 16 vCPUs (AMD EPYC).", "Together these used 2.6 vCPU-hours."]}}